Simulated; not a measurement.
{"material": "amorphous Al₀.₆Si₀.₄O₁.₇ on GaN", "family": "amorphous insulators on GaN and silicon carbide", "design": {"channel": "GaN", "host": "Al", "guest": "Si", "share": 0.4, "nitrogen": 0}, "what": "one periodic stack of amorphous Al₀.₆Si₀.₄O₁.₇ and GaN(0001), with two interfaces", "formula": "Al28Ga120H18N120O89Si19", "method": "Quenched from the melt with the learned potential PET-MAD, and partly relaxed in r²SCAN with the channel's inner planes held. The barriers use this stack's line-up, HSE06 edges for the channel, and dielectric-dependent PBE0 edges for the vibrating glass. The channel is two mirrored halves, whose backs are capped with hydrogen and face each other across a gap.", "check_against_measurements": {"summary": "Barriers for holes were compared with 18 photoemission values from three groups, mostly of simple oxides on GaN. A change of insulator within one group's values was 0.63 eV off, against 1.03 eV for predicting no change, but among the metal oxides alone it was hardly better than predicting no change. Barriers for electrons failed the same check (1.6 eV off, no better than no change), and oxynitrides, the interface's own dipole and the other properties are unchecked.", "properties": {"barrier for holes": {"bar": "missed, with an error in a change of 0.63 eV, where 0.5 was allowed and predicting no change gives 1.03", "least_change_taken_as_resolved": "0.65 eV"}}, "failed": {"barrier for electrons": "an error in a change of 1.63 eV, against a bar of 0.50 and 1.60 for predicting no change"}}, "known_limit": "Against 12 measured cases on GaN and SiC, ten of this method's conduction edges were within about 0.8 eV, as often high as low. MgO's was about 3 eV too low, and that of an oxide of Al and Ti 1.5 eV too high. So a change in the barrier for electrons between insulators was no better than predicting none.", "caveats": ["By our own rule, a cell is partly crystallised if its cations' strongest Bragg peak is over half a perfect crystal's. Glassy ones have 0.15 to 0.4 of it, and some lie between.", "The hybrid's gaps of these glasses can miss those of real films by about 2 eV either way. Silica's is 9.9 eV against a measured 8.9 (Afanas'ev and Stesmans, 2000), and MgO's barriers on GaN are 2.3 eV for holes and 0.1 for electrons, against a measured 1.2 and 2.8 (Supardan and colleagues, 2019)."], "against_photoemission": "This very pair wasn't compared. In the check's Al₂O₃ on GaN, the insulator's conduction edge over the channel's valence edge is 0.13 eV above the median of 3 series of measurements (whose values span 0.8 eV), and the barrier for holes is within 0.1 eV of the median of 2 series of measurements (whose values span 0.8 eV). In the check's Al₀.₆₄Ti₀.₃₆O₁.₆₈ on GaN, the insulator's conduction edge over the channel's valence edge is 1.55 eV above one group's measured value, and the barrier for holes is 0.66 eV above one group's measured value. This design may miss by another amount.", "quench_ps": 13.8, "partly_crystallised": false, "strongest_bragg_peak_of_the_cations": 0.176, "barriers_ev": {"electrons": 3.264, "holes": 1.721}, "r2scan_gap_at_one_k_point_ev": 1.957, "largest_force_left_ev_angstrom": 0.188, "structure_from_learned_potential": {"lattice_angstrom": [[9.567, 5.524, 0.0], [-9.567, 5.524, 0.0], [0.0, 0.0, 47.579]], "sites_fractional": [["Ga", 0.0054, 0.4986, 0.5923], ["Ga", 0.1644, 0.8305, 0.5899], ["Ga", 0.0019, 0.0055, 0.5889], ["Ga", 0.1684, 0.3444, 0.591], ["Ga", 0.3357, 0.6607, 0.5928], ["Ga", 0.3351, 0.1711, 0.5925], ["Ga", 0.5088, 0.504, 0.5875], ["Ga", 0.6726, 0.8352, 0.5865], ["Ga", 0.5064, 0.002, 0.5897], ["Ga", 0.6654, 0.3286, 0.5886], ["Ga", 0.8387, 0.667, 0.5854], ["Ga", 0.8339, 0.1693, 0.5899], ["N", 0.1726, 0.668, 0.578], ["N", 0.3343, 0.0017, 0.5796], ["N", 0.1734, 0.177, 0.5775], ["N", 0.3422, 0.5038, 0.5759], ["N", 0.5003, 0.8316, 0.5771], ["N", 0.4981, 0.3309, 0.5765], ["N", 0.6744, 0.6711, 0.5738], ["N", 0.8357, 0.0042, 0.5757], ["N", 0.6667, 0.1634, 0.5743], ["N", 0.8335, 0.4963, 0.5761], ["N", 0.0045, 0.8368, 0.575], ["N", 0.9985, 0.334, 0.576], ["Ga", 0.1676, 0.6662, 0.5361], ["Ga", 0.3336, 0.0008, 0.5361], ["Ga", 0.1686, 0.1695, 0.5359], ["Ga", 0.334, 0.5007, 0.5353], ["Ga", 0.4988, 0.8324, 0.5355], ["Ga", 0.4993, 0.3323, 0.5353], ["Ga", 0.6673, 0.667, 0.5336], ["Ga", 0.834, 0.0016, 0.5348], ["Ga", 0.667, 0.1659, 0.5345], ["Ga", 0.8336, 0.4983, 0.5351], ["Ga", 0.001, 0.8344, 0.5344], ["Ga", 0.9995, 0.3335, 0.5354], ["N", 0.0, 0.5, 0.5217], ["N", 0.1667, 0.8333, 0.5217], ["N", 0.0, 0.0, 0.5217], ["N", 0.1667, 0.3333, 0.5217], ["N", 0.3333, 0.6667, 0.5217], ["N", 0.3333, 0.1667, 0.5217], ["N", 0.5, 0.5, 0.5217], ["N", 0.6667, 0.8333, 0.5217], ["N", 0.5, 0.0, 0.5217], ["N", 0.6667, 0.3333, 0.5217], ["N", 0.8333, 0.6667, 0.5217], ["N", 0.8333, 0.1667, 0.5217], ["Ga", 0.0, 0.5, 0.4805], ["Ga", 0.1667, 0.8333, 0.4805], ["Ga", 0.0, 0.0, 0.4805], ["Ga", 0.1667, 0.3333, 0.4805], ["Ga", 0.3333, 0.6667, 0.4805], ["Ga", 0.3333, 0.1667, 0.4805], ["Ga", 0.5, 0.5, 0.4805], ["Ga", 0.6667, 0.8333, 0.4805], ["Ga", 0.5, 0.0, 0.4805], ["Ga", 0.6667, 0.3333, 0.4805], ["Ga", 0.8333, 0.6667, 0.4805], ["Ga", 0.8333, 0.1667, 0.4805], ["N", 0.1667, 0.6667, 0.4671], ["N", 0.3333, 1.0, 0.4671], ["N", 0.1667, 0.1667, 0.4671], ["N", 0.3333, 0.5, 0.4671], ["N", 0.5, 0.8333, 0.4671], ["N", 0.5, 0.3333, 0.4671], ["N", 0.6667, 0.6667, 0.4671], ["N", 0.8333, 1.0, 0.4671], ["N", 0.6667, 0.1667, 0.4671], ["N", 0.8333, 0.5, 0.4671], ["N", 0.0, 0.8333, 0.4671], ["N", 1.0, 0.3333, 0.4671], ["Ga", 0.1667, 0.6667, 0.4259], ["Ga", 0.3333, 1.0, 0.4259], ["Ga", 0.1667, 0.1667, 0.4259], ["Ga", 0.3333, 0.5, 0.4259], ["Ga", 0.5, 0.8333, 0.4259], ["Ga", 0.5, 0.3333, 0.4259], ["Ga", 0.6667, 0.6667, 0.4259], ["Ga", 0.8333, 1.0, 0.4259], ["Ga", 0.6667, 0.1667, 0.4259], ["Ga", 0.8333, 0.5, 0.4259], ["Ga", 0.0, 0.8333, 0.4259], ["Ga", 1.0, 0.3333, 0.4259], ["N", 0.0, 0.5, 0.4125], ["N", 0.1667, 0.8333, 0.4125], ["N", 0.0, 0.0, 0.4125], ["N", 0.1667, 0.3333, 0.4125], ["N", 0.3333, 0.6667, 0.4125], ["N", 0.3333, 0.1667, 0.4125], ["N", 0.5, 0.5, 0.4125], ["N", 0.6667, 0.8333, 0.4125], ["N", 0.5, 0.0, 0.4125], ["N", 0.6667, 0.3333, 0.4125], ["N", 0.8333, 0.6667, 0.4125], ["N", 0.8333, 0.1667, 0.4125], ["Ga", 0.0, 0.5, 0.3714], ["Ga", 0.1667, 0.8333, 0.3714], ["Ga", 0.0, 0.0, 0.3714], ["Ga", 0.1667, 0.3333, 0.3714], ["Ga", 0.3333, 0.6667, 0.3714], ["Ga", 0.3333, 0.1667, 0.3714], ["Ga", 0.5, 0.5, 0.3714], ["Ga", 0.6667, 0.8333, 0.3714], ["Ga", 0.5, 0.0, 0.3714], ["Ga", 0.6667, 0.3333, 0.3714], ["Ga", 0.8333, 0.6667, 0.3714], ["Ga", 0.8333, 0.1667, 0.3714], ["N", 0.1667, 0.6667, 0.3579], ["N", 0.3333, 1.0, 0.3579], ["N", 0.1667, 0.1667, 0.3579], ["N", 0.3333, 0.5, 0.3579], ["N", 0.5, 0.8333, 0.3579], ["N", 0.5, 0.3333, 0.3579], ["N", 0.6667, 0.6667, 0.3579], ["N", 0.8333, 1.0, 0.3579], ["N", 0.6667, 0.1667, 0.3579], ["N", 0.8333, 0.5, 0.3579], ["N", 0.0, 0.8333, 0.3579], ["N", 1.0, 0.3333, 0.3579], ["H", 0.3333, 1.0, 0.3365], ["H", 0.1667, 0.1667, 0.3365], ["H", 0.3333, 0.5, 0.3365], ["H", 0.5, 0.8333, 0.3365], ["H", 0.6667, 0.6667, 0.3365], ["H", 0.6667, 0.1667, 0.3365], ["H", 0.8333, 0.5, 0.3365], ["H", 0.0, 0.8333, 0.3365], ["H", 1.0, 0.3333, 0.3365], ["Ga", 0.0039, 0.4969, 0.9987], ["Ga", 0.1658, 0.8281, 0.0011], ["Ga", 0.9887, 0.9856, 0.0002], ["Ga", 0.162, 0.3256, 0.0003], ["Ga", 0.328, 0.668, 0.002], ["Ga", 0.3269, 0.1602, 0.9995], ["Ga", 0.4991, 0.4989, 0.9979], ["Ga", 0.6569, 0.8227, 0.9986], ["Ga", 0.5014, 0.9956, 0.0018], ["Ga", 0.659, 0.3257, 0.0003], ["Ga", 0.8313, 0.6564, 0.002], ["Ga", 0.8311, 0.1664, 0.0016], ["N", 0.1589, 0.6616, 0.0153], ["N", 0.3337, 0.9986, 0.0126], ["N", 0.1591, 0.1564, 0.0126], ["N", 0.3301, 0.4965, 0.0112], ["N", 0.4979, 0.8298, 0.0156], ["N", 0.4932, 0.3296, 0.0127], ["N", 0.6645, 0.6597, 0.013], ["N", 0.8257, 0.9941, 0.0119], ["N", 0.6645, 0.1646, 0.0146], ["N", 0.8308, 0.487, 0.0129], ["N", 0.9967, 0.8275, 0.0151], ["N", 0.0005, 0.3294, 0.0141], ["Ga", 0.1652, 0.6659, 0.0553], ["Ga", 0.3335, 0.9999, 0.0544], ["Ga", 0.1656, 0.1648, 0.0544], ["Ga", 0.3335, 0.4998, 0.0539], ["Ga", 0.5005, 0.8333, 0.0554], ["Ga", 0.4993, 0.3333, 0.0542], ["Ga", 0.6662, 0.666, 0.0542], ["Ga", 0.8319, 0.9987, 0.054], ["Ga", 0.6665, 0.1668, 0.0552], ["Ga", 0.8337, 0.4978, 0.0543], ["Ga", 0.9998, 0.8328, 0.0552], ["Ga", 0.0004, 0.3337, 0.0548], ["N", 0.0, 0.5, 0.068], ["N", 0.1667, 0.8333, 0.068], ["N", 0.0, 0.0, 0.068], ["N", 0.1667, 0.3333, 0.068], ["N", 0.3333, 0.6667, 0.068], ["N", 0.3333, 0.1667, 0.068], ["N", 0.5, 0.5, 0.068], ["N", 0.6667, 0.8333, 0.068], ["N", 0.5, 0.0, 0.068], ["N", 0.6667, 0.3333, 0.068], ["N", 0.8333, 0.6667, 0.068], ["N", 0.8333, 0.1667, 0.068], ["Ga", 0.0, 0.5, 0.1092], ["Ga", 0.1667, 0.8333, 0.1092], ["Ga", 0.0, 0.0, 0.1092], ["Ga", 0.1667, 0.3333, 0.1092], ["Ga", 0.3333, 0.6667, 0.1092], ["Ga", 0.3333, 0.1667, 0.1092], ["Ga", 0.5, 0.5, 0.1092], ["Ga", 0.6667, 0.8333, 0.1092], ["Ga", 0.5, 0.0, 0.1092], ["Ga", 0.6667, 0.3333, 0.1092], ["Ga", 0.8333, 0.6667, 0.1092], ["Ga", 0.8333, 0.1667, 0.1092], ["N", 0.1667, 0.6667, 0.1226], ["N", 0.3333, 1.0, 0.1226], ["N", 0.1667, 0.1667, 0.1226], ["N", 0.3333, 0.5, 0.1226], ["N", 0.5, 0.8333, 0.1226], ["N", 0.5, 0.3333, 0.1226], ["N", 0.6667, 0.6667, 0.1226], ["N", 0.8333, 1.0, 0.1226], ["N", 0.6667, 0.1667, 0.1226], ["N", 0.8333, 0.5, 0.1226], ["N", 0.0, 0.8333, 0.1226], ["N", 1.0, 0.3333, 0.1226], ["Ga", 0.1667, 0.6667, 0.1638], ["Ga", 0.3333, 1.0, 0.1638], ["Ga", 0.1667, 0.1667, 0.1638], ["Ga", 0.3333, 0.5, 0.1638], ["Ga", 0.5, 0.8333, 0.1638], ["Ga", 0.5, 0.3333, 0.1638], ["Ga", 0.6667, 0.6667, 0.1638], ["Ga", 0.8333, 1.0, 0.1638], ["Ga", 0.6667, 0.1667, 0.1638], ["Ga", 0.8333, 0.5, 0.1638], ["Ga", 0.0, 0.8333, 0.1638], ["Ga", 1.0, 0.3333, 0.1638], ["N", 0.0, 0.5, 0.1772], ["N", 0.1667, 0.8333, 0.1772], ["N", 0.0, 0.0, 0.1772], ["N", 0.1667, 0.3333, 0.1772], ["N", 0.3333, 0.6667, 0.1772], ["N", 0.3333, 0.1667, 0.1772], ["N", 0.5, 0.5, 0.1772], ["N", 0.6667, 0.8333, 0.1772], ["N", 0.5, 0.0, 0.1772], ["N", 0.6667, 0.3333, 0.1772], ["N", 0.8333, 0.6667, 0.1772], ["N", 0.8333, 0.1667, 0.1772], ["Ga", 0.0, 0.5, 0.2183], ["Ga", 0.1667, 0.8333, 0.2183], ["Ga", 0.0, 0.0, 0.2183], ["Ga", 0.1667, 0.3333, 0.2183], ["Ga", 0.3333, 0.6667, 0.2183], ["Ga", 0.3333, 0.1667, 0.2183], ["Ga", 0.5, 0.5, 0.2183], ["Ga", 0.6667, 0.8333, 0.2183], ["Ga", 0.5, 0.0, 0.2183], ["Ga", 0.6667, 0.3333, 0.2183], ["Ga", 0.8333, 0.6667, 0.2183], ["Ga", 0.8333, 0.1667, 0.2183], ["N", 0.1667, 0.6667, 0.2318], ["N", 0.3333, 1.0, 0.2318], ["N", 0.1667, 0.1667, 0.2318], ["N", 0.3333, 0.5, 0.2318], ["N", 0.5, 0.8333, 0.2318], ["N", 0.5, 0.3333, 0.2318], ["N", 0.6667, 0.6667, 0.2318], ["N", 0.8333, 1.0, 0.2318], ["N", 0.6667, 0.1667, 0.2318], ["N", 0.8333, 0.5, 0.2318], ["N", 0.0, 0.8333, 0.2318], ["N", 1.0, 0.3333, 0.2318], ["H", 0.3333, 1.0, 0.2532], ["H", 0.1667, 0.1667, 0.2532], ["H", 0.3333, 0.5, 0.2532], ["H", 0.5, 0.8333, 0.2532], ["H", 0.6667, 0.6667, 0.2532], ["H", 0.6667, 0.1667, 0.2532], ["H", 0.8333, 0.5, 0.2532], ["H", 0.0, 0.8333, 0.2532], ["H", 1.0, 0.3333, 0.2532], ["O", 0.7068, 0.9101, 0.8068], ["O", 0.9489, 0.5945, 0.7411], ["O", 0.7503, 0.151, 0.8162], ["O", 0.2322, 0.5182, 0.7951], ["Al", 0.8811, 0.7942, 0.8467], ["O", 0.8448, 0.6906, 0.627], ["Si", 0.9806, 0.6752, 0.6424], ["O", 0.0681, 0.4921, 0.9622], ["O", 0.4908, 0.4644, 0.9585], ["O", 0.6755, 0.8103, 0.6267], ["Al", 0.9653, 0.6648, 0.8981], ["O", 0.5816, 0.0393, 0.7653], ["O", 0.7174, 0.4011, 0.8198], ["O", 0.549, 0.9982, 0.6296], ["Al", 0.2093, 0.6408, 0.9381], ["Si", 0.9855, 0.9389, 0.7009], ["Al", 0.8973, 0.624, 0.7094], ["O", 0.4939, 0.2045, 0.8448], ["Al", 0.6729, 0.1659, 0.9475], ["O", 0.3083, 0.1444, 0.6362], ["O", 0.8643, 0.6477, 0.9646], ["O", 0.838, 0.2168, 0.9635], ["Al", 0.6172, 0.0044, 0.7993], ["O", 0.7943, 0.5499, 0.8951], ["O", 0.0891, 0.6458, 0.9159], ["Al", 0.6224, 0.2841, 0.6962], ["O", 0.3309, 0.7544, 0.7744], ["Al", 0.8529, 0.0661, 0.8254], ["O", 0.1241, 0.272, 0.9605], ["O", 0.5916, 0.8777, 0.6778], ["O", 0.7422, 0.0643, 0.7171], ["O", 0.0142, 0.738, 0.8615], ["Al", 0.9311, 0.9508, 0.9236], ["O", 0.4145, 0.1158, 0.7894], ["O", 0.5313, 0.3431, 0.6721], ["O", 0.5685, 0.8567, 0.8787], ["O", 0.4585, 0.9277, 0.8182], ["Si", 0.2536, 0.5939, 0.7646], ["O", 0.5443, 0.3102, 0.9067], ["O", 0.0162, 0.0185, 0.6259], ["O", 0.6833, 0.1596, 0.9118], ["Al", 0.0013, 0.3272, 0.9453], ["Si", 0.7344, 0.9178, 0.8835], ["O", 0.3351, 0.2437, 0.7551], ["O", 0.5634, 0.4588, 0.8563], ["Si", 0.9871, 0.793, 0.9529], ["O", 0.7413, 0.7032, 0.8242], ["O", 0.3022, 0.182, 0.692], ["O", 0.1415, 0.8396, 0.9634], ["O", 0.391, 0.6888, 0.632], ["Al", 0.2377, 0.2044, 0.7239], ["O", 0.6118, 0.2795, 0.9615], ["Al", 0.8065, 0.319, 0.8313], ["O", 0.9803, 0.548, 0.6273], ["O", 0.8371, 0.3197, 0.7443], ["O", 0.2098, 0.3417, 0.7174], ["O", 0.2291, 0.9344, 0.8368], ["Al", 0.2895, 0.5155, 0.6494], ["Si", 0.3632, 0.2622, 0.6631], ["O", 0.1159, 0.5072, 0.746], ["O", 0.6862, 0.6636, 0.6707], ["O", 0.5689, 0.5349, 0.624], ["O", 0.2824, 0.7685, 0.8707], ["Si", 0.5679, 0.3683, 0.831], ["Al", 0.5537, 0.6574, 0.743], ["Al", 0.0818, 0.492, 0.8139], ["Al", 0.6008, 0.5098, 0.6887], ["Al", 0.43, 0.0557, 0.7539], ["O", 0.8145, 0.1848, 0.6276], ["O", 0.0368, 0.9255, 0.7806], ["O", 0.9771, 0.2985, 0.9104], ["Al", 0.701, 0.1554, 0.7394], ["O", 0.9817, 0.3791, 0.8396], ["O", 0.6045, 0.6658, 0.7766], ["O", 0.4723, 0.3665, 0.8043], ["O", 0.3955, 0.8118, 0.9192], ["O", 0.9783, 0.1331, 0.7985], ["Al", 0.8356, 0.2168, 0.8884], ["O", 0.3206, 0.7407, 0.9679], ["O", 0.6723, 0.1967, 0.6732], ["O", 0.2193, 0.1562, 0.8073], ["O", 0.8574, 0.95, 0.6892], ["O", 0.3667, 0.5938, 0.7412], ["O", 0.9708, 0.9657, 0.8326], ["Al", 0.4859, 0.8331, 0.9504], ["Al", 0.4884, 0.3083, 0.9417], ["Al", 0.5436, 0.8434, 0.644], ["O", 0.6607, 0.8005, 0.7247], ["O", 0.5558, 0.1794, 0.727], ["O", 0.0949, 0.0955, 0.9197], ["Al", 0.1334, 0.9904, 0.6433], ["O", 0.3083, 0.5515, 0.9346], ["Si", 0.204, 0.2118, 0.9395], ["O", 0.0851, 0.9424, 0.6768], ["O", 0.3278, 0.3351, 0.9211], ["O", 0.6182, 0.2632, 0.6243], ["O", 0.947, 0.8, 0.7209], ["Si", 0.6308, 0.7315, 0.8078], ["O", 0.9604, 0.654, 0.6751], ["O", 0.3342, 0.3852, 0.6553], ["O", 0.0774, 0.0461, 0.7269], ["O", 0.2997, 0.5688, 0.6847], ["O", 0.9697, 0.8101, 0.9191], ["O", 0.4894, 0.5195, 0.7137], ["O", 0.2608, 0.9523, 0.7429], ["Si", 0.3238, 0.4968, 0.7113], ["Si", 0.7079, 0.9232, 0.7021], ["Si", 0.9562, 0.4676, 0.7557], ["O", 0.454, 0.0208, 0.8817], ["Si", 0.0542, 0.0422, 0.8029], ["O", 0.5452, 0.5746, 0.9084], ["Al", 0.5775, 0.1971, 0.8835], ["O", 0.7859, 0.9645, 0.9158], ["O", 0.8199, 0.0684, 0.8651], ["O", 0.12, 0.8254, 0.6302], ["Al", 0.0887, 0.9064, 0.7476], ["Si", 0.3567, 0.2304, 0.7879], ["O", 0.5513, 0.0062, 0.9635], ["O", 0.9501, 0.9216, 0.9619], ["O", 0.17, 0.4459, 0.6217], ["O", 0.4818, 0.6928, 0.8213], ["Al", 0.397, 0.0464, 0.8257], ["Al", 0.6218, 0.4901, 0.8903], ["O", 0.5932, 0.7735, 0.963], ["Si", 0.6915, 0.6752, 0.6375], ["Si", 0.1744, 0.7825, 0.8492], ["Al", 0.3573, 0.7361, 0.8109], ["O", 0.1776, 0.6762, 0.8251], ["O", 0.7441, 0.2739, 0.8667], ["O", 0.9584, 0.4734, 0.7893], ["O", 0.8042, 0.8241, 0.8762], ["Si", 0.4198, 0.5049, 0.9297], ["O", 0.315, 0.18, 0.9589], ["Si", 0.4291, 0.868, 0.887], ["Si", 0.672, 0.1695, 0.6403], ["O", 0.7228, 0.4743, 0.7053]]}, "structure_after_r2scan": {"lattice_angstrom": [[9.567, 5.524, 0.0], [-9.567, 5.524, 0.0], [0.0, 0.0, 47.579]], "sites_fractional": [["Ga", 0.0078, 0.4992, 0.5936], ["Ga", 0.1635, 0.83, 0.591], ["Ga", 0.0029, 0.0065, 0.5896], ["Ga", 0.1692, 0.3469, 0.5913], ["Ga", 0.3358, 0.662, 0.5929], ["Ga", 0.335, 0.1714, 0.5928], ["Ga", 0.5099, 0.5042, 0.5876], ["Ga", 0.6731, 0.835, 0.5873], ["Ga", 0.5069, 0.0024, 0.5898], ["Ga", 0.6657, 0.3297, 0.5888], ["Ga", 0.839, 0.667, 0.5869], ["Ga", 0.8345, 0.1707, 0.5899], ["N", 0.1727, 0.6689, 0.5783], ["N", 0.3339, 0.0013, 0.58], ["N", 0.1736, 0.1781, 0.5778], ["N", 0.3435, 0.5052, 0.5762], ["N", 0.5017, 0.8325, 0.5772], ["N", 0.4983, 0.331, 0.5764], ["N", 0.6762, 0.6722, 0.5741], ["N", 0.836, 0.0045, 0.5762], ["N", 0.6669, 0.1642, 0.5744], ["N", 0.8348, 0.4976, 0.5767], ["N", 0.0043, 0.8366, 0.5757], ["N", 0.9993, 0.3351, 0.5761], ["Ga", 0.1673, 0.6663, 0.5364], ["Ga", 0.3334, 0.0005, 0.5364], ["Ga", 0.1686, 0.1698, 0.5362], ["Ga", 0.3342, 0.5009, 0.5355], ["Ga", 0.4992, 0.8326, 0.5357], ["Ga", 0.4992, 0.3322, 0.5354], ["Ga", 0.6679, 0.6674, 0.5339], ["Ga", 0.834, 0.0015, 0.5352], ["Ga", 0.6671, 0.1662, 0.5346], ["Ga", 0.8338, 0.4988, 0.5356], ["Ga", 0.0008, 0.8341, 0.5349], ["Ga", 0.9996, 0.3339, 0.5356], ["N", 0.0, 0.5, 0.5217], ["N", 0.1667, 0.8333, 0.5217], ["N", 0.0, 0.0, 0.5217], ["N", 0.1667, 0.3333, 0.5217], ["N", 0.3333, 0.6667, 0.5217], ["N", 0.3333, 0.1667, 0.5217], ["N", 0.5, 0.5, 0.5217], ["N", 0.6667, 0.8333, 0.5217], ["N", 0.5, 0.0, 0.5217], ["N", 0.6667, 0.3333, 0.5217], ["N", 0.8333, 0.6667, 0.5217], ["N", 0.8333, 0.1667, 0.5217], ["Ga", 0.0, 0.5, 0.4805], ["Ga", 0.1667, 0.8333, 0.4805], ["Ga", 0.0, 0.0, 0.4805], ["Ga", 0.1667, 0.3333, 0.4805], ["Ga", 0.3333, 0.6667, 0.4805], ["Ga", 0.3333, 0.1667, 0.4805], ["Ga", 0.5, 0.5, 0.4805], ["Ga", 0.6667, 0.8333, 0.4805], ["Ga", 0.5, 0.0, 0.4805], ["Ga", 0.6667, 0.3333, 0.4805], ["Ga", 0.8333, 0.6667, 0.4805], ["Ga", 0.8333, 0.1667, 0.4805], ["N", 0.1667, 0.6667, 0.4671], ["N", 0.3333, 1.0, 0.4671], ["N", 0.1667, 0.1667, 0.4671], ["N", 0.3333, 0.5, 0.4671], ["N", 0.5, 0.8333, 0.4671], ["N", 0.5, 0.3333, 0.4671], ["N", 0.6667, 0.6667, 0.4671], ["N", 0.8333, 1.0, 0.4671], ["N", 0.6667, 0.1667, 0.4671], ["N", 0.8333, 0.5, 0.4671], ["N", 0.0, 0.8333, 0.4671], ["N", 1.0, 0.3333, 0.4671], ["Ga", 0.1667, 0.6667, 0.4259], ["Ga", 0.3333, 1.0, 0.4259], ["Ga", 0.1667, 0.1667, 0.4259], ["Ga", 0.3333, 0.5, 0.4259], ["Ga", 0.5, 0.8333, 0.4259], ["Ga", 0.5, 0.3333, 0.4259], ["Ga", 0.6667, 0.6667, 0.4259], ["Ga", 0.8333, 1.0, 0.4259], ["Ga", 0.6667, 0.1667, 0.4259], ["Ga", 0.8333, 0.5, 0.4259], ["Ga", 0.0, 0.8333, 0.4259], ["Ga", 1.0, 0.3333, 0.4259], ["N", 0.0, 0.5, 0.4125], ["N", 0.1667, 0.8333, 0.4125], ["N", 0.0, 0.0, 0.4125], ["N", 0.1667, 0.3333, 0.4125], ["N", 0.3333, 0.6667, 0.4125], ["N", 0.3333, 0.1667, 0.4125], ["N", 0.5, 0.5, 0.4125], ["N", 0.6667, 0.8333, 0.4125], ["N", 0.5, 0.0, 0.4125], ["N", 0.6667, 0.3333, 0.4125], ["N", 0.8333, 0.6667, 0.4125], ["N", 0.8333, 0.1667, 0.4125], ["Ga", 0.0, 0.5, 0.3714], ["Ga", 0.1667, 0.8333, 0.3714], ["Ga", 0.0, 0.0, 0.3714], ["Ga", 0.1667, 0.3333, 0.3714], ["Ga", 0.3333, 0.6667, 0.3714], ["Ga", 0.3333, 0.1667, 0.3714], ["Ga", 0.5, 0.5, 0.3714], ["Ga", 0.6667, 0.8333, 0.3714], ["Ga", 0.5, 0.0, 0.3714], ["Ga", 0.6667, 0.3333, 0.3714], ["Ga", 0.8333, 0.6667, 0.3714], ["Ga", 0.8333, 0.1667, 0.3714], ["N", 0.1667, 0.6667, 0.3579], ["N", 0.3333, 1.0, 0.3579], ["N", 0.1667, 0.1667, 0.3579], ["N", 0.3333, 0.5, 0.3579], ["N", 0.5, 0.8333, 0.3579], ["N", 0.5, 0.3333, 0.3579], ["N", 0.6667, 0.6667, 0.3579], ["N", 0.8333, 1.0, 0.3579], ["N", 0.6667, 0.1667, 0.3579], ["N", 0.8333, 0.5, 0.3579], ["N", 0.0, 0.8333, 0.3579], ["N", 1.0, 0.3333, 0.3579], ["H", 0.3333, 1.0, 0.3365], ["H", 0.1667, 0.1667, 0.3365], ["H", 0.3333, 0.5, 0.3365], ["H", 0.5, 0.8333, 0.3365], ["H", 0.6667, 0.6667, 0.3365], ["H", 0.6667, 0.1667, 0.3365], ["H", 0.8333, 0.5, 0.3365], ["H", 0.0, 0.8333, 0.3365], ["H", 1.0, 0.3333, 0.3365], ["Ga", 0.0055, 0.5004, 0.9983], ["Ga", 0.1666, 0.8323, 0.0007], ["Ga", 0.9896, 0.9909, 0.9997], ["Ga", 0.1629, 0.3293, 0.9993], ["Ga", 0.3288, 0.6726, 0.0014], ["Ga", 0.3288, 0.1656, 0.9985], ["Ga", 0.4999, 0.5043, 0.9975], ["Ga", 0.6583, 0.8275, 0.9979], ["Ga", 0.504, 0.0013, 0.0008], ["Ga", 0.6606, 0.3302, 0.9998], ["Ga", 0.8324, 0.6611, 0.0016], ["Ga", 0.8337, 0.1716, 0.0008], ["N", 0.16, 0.6655, 0.0151], ["N", 0.3356, 0.0033, 0.012], ["N", 0.161, 0.1611, 0.0121], ["N", 0.3307, 0.5005, 0.0109], ["N", 0.499, 0.8347, 0.0151], ["N", 0.4947, 0.3345, 0.0123], ["N", 0.6652, 0.6643, 0.0128], ["N", 0.8267, 0.9987, 0.0118], ["N", 0.6667, 0.1692, 0.0142], ["N", 0.8325, 0.4919, 0.0125], ["N", 0.9975, 0.8321, 0.0149], ["N", 0.0028, 0.3337, 0.0139], ["Ga", 0.1651, 0.6663, 0.0551], ["Ga", 0.3338, 0.0005, 0.054], ["Ga", 0.1657, 0.1655, 0.054], ["Ga", 0.3333, 0.5001, 0.0537], ["Ga", 0.5005, 0.8339, 0.055], ["Ga", 0.4993, 0.3338, 0.0539], ["Ga", 0.6662, 0.6666, 0.054], ["Ga", 0.8318, 0.9992, 0.0538], ["Ga", 0.6667, 0.1671, 0.0548], ["Ga", 0.8339, 0.4985, 0.054], ["Ga", 0.9998, 0.8333, 0.055], ["Ga", 0.0007, 0.3341, 0.0545], ["N", 0.0, 0.5, 0.068], ["N", 0.1667, 0.8333, 0.068], ["N", 0.0, 0.0, 0.068], ["N", 0.1667, 0.3333, 0.068], ["N", 0.3333, 0.6667, 0.068], ["N", 0.3333, 0.1667, 0.068], ["N", 0.5, 0.5, 0.068], ["N", 0.6667, 0.8333, 0.068], ["N", 0.5, 0.0, 0.068], ["N", 0.6667, 0.3333, 0.068], ["N", 0.8333, 0.6667, 0.068], ["N", 0.8333, 0.1667, 0.068], ["Ga", 0.0, 0.5, 0.1092], ["Ga", 0.1667, 0.8333, 0.1092], ["Ga", 0.0, 0.0, 0.1092], ["Ga", 0.1667, 0.3333, 0.1092], ["Ga", 0.3333, 0.6667, 0.1092], ["Ga", 0.3333, 0.1667, 0.1092], ["Ga", 0.5, 0.5, 0.1092], ["Ga", 0.6667, 0.8333, 0.1092], ["Ga", 0.5, 0.0, 0.1092], ["Ga", 0.6667, 0.3333, 0.1092], ["Ga", 0.8333, 0.6667, 0.1092], ["Ga", 0.8333, 0.1667, 0.1092], ["N", 0.1667, 0.6667, 0.1226], ["N", 0.3333, 1.0, 0.1226], ["N", 0.1667, 0.1667, 0.1226], ["N", 0.3333, 0.5, 0.1226], ["N", 0.5, 0.8333, 0.1226], ["N", 0.5, 0.3333, 0.1226], ["N", 0.6667, 0.6667, 0.1226], ["N", 0.8333, 1.0, 0.1226], ["N", 0.6667, 0.1667, 0.1226], ["N", 0.8333, 0.5, 0.1226], ["N", 0.0, 0.8333, 0.1226], ["N", 1.0, 0.3333, 0.1226], ["Ga", 0.1667, 0.6667, 0.1638], ["Ga", 0.3333, 1.0, 0.1638], ["Ga", 0.1667, 0.1667, 0.1638], ["Ga", 0.3333, 0.5, 0.1638], ["Ga", 0.5, 0.8333, 0.1638], ["Ga", 0.5, 0.3333, 0.1638], ["Ga", 0.6667, 0.6667, 0.1638], ["Ga", 0.8333, 1.0, 0.1638], ["Ga", 0.6667, 0.1667, 0.1638], ["Ga", 0.8333, 0.5, 0.1638], ["Ga", 0.0, 0.8333, 0.1638], ["Ga", 1.0, 0.3333, 0.1638], ["N", 0.0, 0.5, 0.1772], ["N", 0.1667, 0.8333, 0.1772], ["N", 0.0, 0.0, 0.1772], ["N", 0.1667, 0.3333, 0.1772], ["N", 0.3333, 0.6667, 0.1772], ["N", 0.3333, 0.1667, 0.1772], ["N", 0.5, 0.5, 0.1772], ["N", 0.6667, 0.8333, 0.1772], ["N", 0.5, 0.0, 0.1772], ["N", 0.6667, 0.3333, 0.1772], ["N", 0.8333, 0.6667, 0.1772], ["N", 0.8333, 0.1667, 0.1772], ["Ga", 0.0, 0.5, 0.2183], ["Ga", 0.1667, 0.8333, 0.2183], ["Ga", 0.0, 0.0, 0.2183], ["Ga", 0.1667, 0.3333, 0.2183], ["Ga", 0.3333, 0.6667, 0.2183], ["Ga", 0.3333, 0.1667, 0.2183], ["Ga", 0.5, 0.5, 0.2183], ["Ga", 0.6667, 0.8333, 0.2183], ["Ga", 0.5, 0.0, 0.2183], ["Ga", 0.6667, 0.3333, 0.2183], ["Ga", 0.8333, 0.6667, 0.2183], ["Ga", 0.8333, 0.1667, 0.2183], ["N", 0.1667, 0.6667, 0.2318], ["N", 0.3333, 1.0, 0.2318], ["N", 0.1667, 0.1667, 0.2318], ["N", 0.3333, 0.5, 0.2318], ["N", 0.5, 0.8333, 0.2318], ["N", 0.5, 0.3333, 0.2318], ["N", 0.6667, 0.6667, 0.2318], ["N", 0.8333, 1.0, 0.2318], ["N", 0.6667, 0.1667, 0.2318], ["N", 0.8333, 0.5, 0.2318], ["N", 0.0, 0.8333, 0.2318], ["N", 1.0, 0.3333, 0.2318], ["H", 0.3333, 1.0, 0.2532], ["H", 0.1667, 0.1667, 0.2532], ["H", 0.3333, 0.5, 0.2532], ["H", 0.5, 0.8333, 0.2532], ["H", 0.6667, 0.6667, 0.2532], ["H", 0.6667, 0.1667, 0.2532], ["H", 0.8333, 0.5, 0.2532], ["H", 0.0, 0.8333, 0.2532], ["H", 1.0, 0.3333, 0.2532], ["O", 0.7001, 0.9227, 0.8101], ["O", 0.9147, 0.5713, 0.7464], ["O", 0.7509, 0.1686, 0.8149], ["O", 0.2154, 0.4904, 0.7975], ["Al", 0.8632, 0.7884, 0.8553], ["O", 0.8445, 0.6921, 0.6292], ["Si", 0.979, 0.6742, 0.6449], ["O", 0.0694, 0.5002, 0.9617], ["O", 0.4951, 0.4797, 0.9576], ["O", 0.6728, 0.8072, 0.6277], ["Al", 0.9673, 0.6831, 0.8974], ["O", 0.5691, 0.0295, 0.7646], ["O", 0.7008, 0.4119, 0.8165], ["O", 0.5521, 0.0002, 0.6296], ["Al", 0.2062, 0.6487, 0.9376], ["Si", 0.973, 0.923, 0.7017], ["Al", 0.8892, 0.6113, 0.7126], ["O", 0.4789, 0.2033, 0.8399], ["Al", 0.6836, 0.1788, 0.9463], ["O", 0.3042, 0.1447, 0.6363], ["O", 0.8604, 0.6586, 0.9639], ["O", 0.8459, 0.2289, 0.9631], ["Al", 0.616, 0.0186, 0.7994], ["O", 0.7997, 0.6269, 0.8822], ["O", 0.0806, 0.6473, 0.9151], ["Al", 0.6144, 0.2801, 0.6959], ["O", 0.3131, 0.7395, 0.7784], ["Al", 0.8461, 0.0806, 0.8269], ["O", 0.1281, 0.2812, 0.9591], ["O", 0.5859, 0.8786, 0.6787], ["O", 0.745, 0.0657, 0.7174], ["O", 0.033, 0.7571, 0.8637], ["Al", 0.9303, 0.9609, 0.9194], ["O", 0.4088, 0.125, 0.7849], ["O", 0.5129, 0.336, 0.6749], ["O", 0.5868, 0.9095, 0.8815], ["O", 0.457, 0.9444, 0.8174], ["Si", 0.2389, 0.5789, 0.769], ["O", 0.5756, 0.3569, 0.9069], ["O", 0.0158, 0.0175, 0.6266], ["O", 0.715, 0.2045, 0.9113], ["Al", 0.0051, 0.3374, 0.9433], ["Si", 0.752, 0.9757, 0.8879], ["O", 0.3064, 0.2431, 0.7536], ["O", 0.5381, 0.4508, 0.8545], ["Si", 0.9861, 0.8058, 0.9531], ["O", 0.7204, 0.7155, 0.8325], ["O", 0.2661, 0.1809, 0.6896], ["O", 0.1389, 0.8425, 0.9632], ["O", 0.3902, 0.6928, 0.6322], ["Al", 0.2105, 0.2049, 0.7226], ["O", 0.6162, 0.2893, 0.9609], ["Al", 0.8033, 0.3426, 0.827], ["O", 0.9781, 0.5497, 0.6283], ["O", 0.8234, 0.3021, 0.752], ["O", 0.1916, 0.3482, 0.7169], ["O", 0.2178, 0.9237, 0.8294], ["Al", 0.2858, 0.5215, 0.6498], ["Si", 0.3504, 0.2645, 0.6625], ["O", 0.096, 0.5032, 0.7515], ["O", 0.6714, 0.6545, 0.6718], ["O", 0.5735, 0.5324, 0.6237], ["O", 0.3081, 0.8169, 0.8694], ["Si", 0.548, 0.3662, 0.8284], ["Al", 0.5417, 0.6587, 0.7472], ["Al", 0.0863, 0.4846, 0.8195], ["Al", 0.59, 0.5057, 0.6914], ["Al", 0.421, 0.0503, 0.7521], ["O", 0.816, 0.1909, 0.6276], ["O", 0.0232, 0.923, 0.7814], ["O", 0.9989, 0.3362, 0.9077], ["Al", 0.6925, 0.1477, 0.7398], ["O", 0.974, 0.3762, 0.8454], ["O", 0.5992, 0.6805, 0.7808], ["O", 0.4551, 0.371, 0.8014], ["O", 0.3928, 0.8229, 0.9192], ["O", 0.98, 0.1316, 0.8033], ["Al", 0.8851, 0.2881, 0.8796], ["O", 0.3204, 0.748, 0.9676], ["O", 0.6709, 0.1985, 0.6731], ["O", 0.2151, 0.1455, 0.8078], ["O", 0.8416, 0.9294, 0.6904], ["O", 0.3516, 0.5874, 0.7441], ["O", 0.9682, 0.9482, 0.8357], ["Al", 0.4854, 0.8417, 0.9501], ["Al", 0.4989, 0.3282, 0.9411], ["Al", 0.5436, 0.8449, 0.6447], ["O", 0.6404, 0.7972, 0.7268], ["O", 0.549, 0.1722, 0.726], ["O", 0.1009, 0.1036, 0.9184], ["Al", 0.1305, 0.9887, 0.6448], ["O", 0.3067, 0.5604, 0.9338], ["Si", 0.209, 0.2209, 0.9382], ["O", 0.069, 0.9242, 0.6771], ["O", 0.3343, 0.3467, 0.9201], ["O", 0.6164, 0.2644, 0.6244], ["O", 0.9421, 0.7895, 0.7228], ["Si", 0.6219, 0.744, 0.8125], ["O", 0.9545, 0.6418, 0.6776], ["O", 0.3332, 0.392, 0.6526], ["O", 0.0617, 0.0381, 0.7267], ["O", 0.3027, 0.5747, 0.6853], ["O", 0.9713, 0.8191, 0.9194], ["O", 0.4797, 0.518, 0.7165], ["O", 0.2496, 0.9442, 0.7427], ["Si", 0.3174, 0.5008, 0.7129], ["Si", 0.6986, 0.918, 0.7035], ["Si", 0.9363, 0.4548, 0.762], ["O", 0.4613, 0.062, 0.8905], ["Si", 0.0461, 0.0294, 0.8068], ["O", 0.5425, 0.5932, 0.9066], ["Al", 0.6042, 0.2303, 0.8877], ["O", 0.8021, 0.0133, 0.9204], ["O", 0.8353, 0.1077, 0.8652], ["O", 0.1188, 0.824, 0.6316], ["Al", 0.0815, 0.9086, 0.7491], ["Si", 0.3408, 0.2318, 0.7857], ["O", 0.5575, 0.0175, 0.9623], ["O", 0.9547, 0.9353, 0.9614], ["O", 0.168, 0.4533, 0.6214], ["O", 0.4714, 0.7034, 0.8253], ["Al", 0.3815, 0.0543, 0.8206], ["Al", 0.6176, 0.5163, 0.8859], ["O", 0.5919, 0.7808, 0.9624], ["Si", 0.688, 0.6714, 0.6388], ["Si", 0.1803, 0.795, 0.8492], ["Al", 0.3579, 0.7559, 0.8141], ["O", 0.1794, 0.6682, 0.8299], ["O", 0.747, 0.3111, 0.8644], ["O", 0.9436, 0.455, 0.797], ["O", 0.8317, 0.8841, 0.8836], ["Si", 0.4209, 0.5175, 0.9288], ["O", 0.3221, 0.1937, 0.9581], ["Si", 0.4404, 0.9086, 0.8898], ["Si", 0.6722, 0.1718, 0.6402], ["O", 0.7137, 0.4664, 0.706]]}, "definitions": "The barrier for holes is the channel's valence edge less the insulator's, and that for electrons is the insulator's conduction edge less the channel's. By our own rule, the glass's valence edge passes over one filled level for every 20 anions, which in oxides usually puts it 0.2 to 0.7 eV under the highest, and with nitrogen can put it further. Its conduction edge passes over up to as many empty levels that are spread over fewer than ten atoms.", "run_times": ["r²SCAN and HSE06 on the channel's crystal (4 atoms): 11 s on 16 vCPUs (Intel Xeon).", "melt, quench and vibrations of the glass with PET-MAD, 6 runs (116 atoms): 2,317 to 2,415 s each on 4 vCPUs (AMD EPYC).", "r²SCAN relaxation of the glass in the DFT code, 6 runs (116 atoms): 118 to 211 s each on 16 vCPUs (AMD EPYC, Intel Xeon).", "levels of the glass in the DFT code, once with HSE06 and twice with dielectric-dependent PBE0, 6 runs (116 atoms): 167 to 314 s each on 16 vCPUs (AMD EPYC, Intel Xeon).", "melt and quench of the insulator on the channel with PET-MAD, 10 runs (304 atoms): 1,662 to 3,035 s each on 16 vCPUs (AMD EPYC).", "r²SCAN relaxation of the stack in the DFT code, 10 runs (394 atoms): 287 to 1,329 s each on 16 vCPUs (AMD EPYC, Intel Xeon)."]}